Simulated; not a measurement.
{"formula": "C8H24AsInSi2", "space_group": "P-1", "property": "electric field gradients and quadrupole couplings", "method": {"name": "r²SCAN+rVV10", "program": "dft", "known_error": "In our tests on 74 crystals, 83 quadrupole couplings of various elements lay typically 10% from the measured ones, and within 25% four times in five, though small ones can be far off."}, "notes": ["The gradients are for atoms at rest. Vzz is the tensor's principal value of largest size. A coupling is the size of eQVzz/h, for the isotope's tabulated quadrupole moment Q (Stone, IAEA, INDC(NDS)-0833, 2021). A site's number counts its element's sites in the structure's order.", "Spin–orbit coupling is left out, which can move the gradients at and beside In. In our tests it moved some heavy elements' by next to nothing, and Bi's in Bi₂Se₃ by over half.", "Our tests had no ²H. Where water or a CH₃, NH₃ or NH₄ group turns, a measured coupling is an average, and can be far smaller.", "The remaining notes are on the crystal's structure and ground state.", "In a crystal of molecules, the gap in r²SCAN+rVV10 was typically 35 to 45% narrower than by G₀W₀ in our tests."], "caution": "Some of these results are doubtful; see the notes after them.", "structure": {"cell": {"a": 9.16, "b": 9.203, "c": 9.591, "alpha": 78.12, "beta": 83.44, "gamma": 66.28}, "sites": [["In", "2i", 0.0507, 0.1658, 0.0694], ["Si", "2i", 0.192, 0.1189, 0.6454], ["Si", "2i", 0.252, 0.6816, 0.2535], ["C", "2i", 0.1214, 0.1545, 0.4607], ["C", "2i", 0.1296, 0.6136, 0.8698], ["C", "2i", 0.2289, 0.4842, 0.2917], ["C", "2i", 0.2566, 0.283, 0.6626], ["C", "2i", 0.3021, 0.122, 0.0773], ["C", "2i", 0.3195, 0.7163, 0.4162], ["C", "2i", 0.364, 0.9201, 0.6852], ["C", "2i", 0.4019, 0.6834, 0.1042], ["As", "2i", 0.0083, 0.8889, 0.1813], ["H", "2i", 0.0235, 0.2721, 0.4357], ["H", "2i", 0.0807, 0.0627, 0.4452], ["H", "2i", 0.1993, 0.6385, 0.7747], ["H", "2i", 0.0687, 0.541, 0.847], ["H", "2i", 0.1479, 0.4783, 0.3835], ["H", "2i", 0.1594, 0.4018, 0.6441], ["H", "2i", 0.1816, 0.4643, 0.2011], ["H", "2i", 0.2184, 0.1538, 0.3823], ["H", "2i", 0.2359, 0.7156, 0.5069], ["H", "2i", 0.2113, 0.5428, 0.9555], ["H", "2i", 0.3003, 0.2652, 0.7687], ["H", "2i", 0.3149, 0.2356, 0.0742], ["H", "2i", 0.3535, 0.0402, 0.1749], ["H", "2i", 0.3322, 0.8318, 0.3967], ["H", "2i", 0.3316, 0.8197, 0.6792], ["H", "2i", 0.3442, 0.3844, 0.3154], ["H", "2i", 0.3531, 0.2847, 0.5845], ["H", "2i", 0.3695, 0.0685, -0.0133], ["H", "2i", 0.3668, 0.667, 0.0054], ["H", "2i", 0.407, 0.9013, 0.7918], ["H", "2i", 0.4199, 0.7962, 0.0831], ["H", "2i", 0.4359, 0.6218, 0.4462], ["H", "2i", 0.4636, 0.9157, 0.6088], ["H", "2i", 0.4831, 0.4146, 0.8669]], "relaxed_in": "r²SCAN+rVV10", "starting_structure": "a calculated one from the Materials Project"}, "values": {"sites": {"In": {"Vzz_1e21_V_per_m2": -27.8, "asymmetry": 0.8, "isotope": "115In", "quadrupole_coupling_size_MHz": 520, "highest_NQR_line_MHz": 81.9}, "Si1": {"Vzz_1e21_V_per_m2": 4.15, "asymmetry": 0.03}, "Si2": {"Vzz_1e21_V_per_m2": 4.12, "asymmetry": 0.11}, "C1": {"Vzz_1e21_V_per_m2": -0.92, "asymmetry": 0.16}, "C2": {"Vzz_1e21_V_per_m2": -0.49, "asymmetry": 0.33}, "C3": {"Vzz_1e21_V_per_m2": -1.03, "asymmetry": 0.17}, "C4": {"Vzz_1e21_V_per_m2": -0.93, "asymmetry": 0.22}, "C5": {"Vzz_1e21_V_per_m2": -0.55, "asymmetry": 0.38}, "C6": {"Vzz_1e21_V_per_m2": -1.04, "asymmetry": 0.06}, "C7": {"Vzz_1e21_V_per_m2": -0.93, "asymmetry": 0.45}, "C8": {"Vzz_1e21_V_per_m2": -0.83, "asymmetry": 0.26}, "As": {"Vzz_1e21_V_per_m2": 5.19, "asymmetry": 0.97, "Vzz_axis": "at 28° to its shortest bond (to Si)", "isotope": "75As", "quadrupole_coupling_size_MHz": 39.1, "highest_NQR_line_MHz": 22.4}, "H1": {"Vzz_1e21_V_per_m2": 2.88, "asymmetry": 0.03, "isotope": "2H", "quadrupole_coupling_size_MHz": 0.199, "highest_NQR_line_MHz": 0.151}, "H2": {"Vzz_1e21_V_per_m2": 2.86, "asymmetry": 0.03, "isotope": "2H", "quadrupole_coupling_size_MHz": 0.198, "highest_NQR_line_MHz": 0.15}, "H3": {"Vzz_1e21_V_per_m2": 2.95, "asymmetry": 0.05, "isotope": "2H", "quadrupole_coupling_size_MHz": 0.204, "highest_NQR_line_MHz": 0.155}, "H4": {"Vzz_1e21_V_per_m2": 2.92, "asymmetry": 0.04, "isotope": "2H", "quadrupole_coupling_size_MHz": 0.202, "highest_NQR_line_MHz": 0.154}, "H5": {"Vzz_1e21_V_per_m2": 2.9, "asymmetry": 0.03, "isotope": "2H", "quadrupole_coupling_size_MHz": 0.2, "highest_NQR_line_MHz": 0.152}, "H6": {"Vzz_1e21_V_per_m2": 2.89, "asymmetry": 0.03, "isotope": "2H", "quadrupole_coupling_size_MHz": 0.2, "highest_NQR_line_MHz": 0.151}, "H7": {"Vzz_1e21_V_per_m2": 2.87, "asymmetry": 0.03, "isotope": "2H", "quadrupole_coupling_size_MHz": 0.199, "highest_NQR_line_MHz": 0.151}, "H8": {"Vzz_1e21_V_per_m2": 2.82, "asymmetry": 0.03, "isotope": "2H", "quadrupole_coupling_size_MHz": 0.195, "highest_NQR_line_MHz": 0.147}, "H9": {"Vzz_1e21_V_per_m2": 2.88, "asymmetry": 0.02, "isotope": "2H", "quadrupole_coupling_size_MHz": 0.199, "highest_NQR_line_MHz": 0.15}, "H10": {"Vzz_1e21_V_per_m2": 2.95, "asymmetry": 0.05, "isotope": "2H", "quadrupole_coupling_size_MHz": 0.204, "highest_NQR_line_MHz": 0.155}, "H11": {"Vzz_1e21_V_per_m2": 2.84, "asymmetry": 0.03, "isotope": "2H", "quadrupole_coupling_size_MHz": 0.197, "highest_NQR_line_MHz": 0.149}, "H12": {"Vzz_1e21_V_per_m2": 2.92, "asymmetry": 0.04, "isotope": "2H", "quadrupole_coupling_size_MHz": 0.202, "highest_NQR_line_MHz": 0.153}, "H13": {"Vzz_1e21_V_per_m2": 2.93, "asymmetry": 0.05, "isotope": "2H", "quadrupole_coupling_size_MHz": 0.203, "highest_NQR_line_MHz": 0.155}, "H14": {"Vzz_1e21_V_per_m2": 2.88, "asymmetry": 0.03, "isotope": "2H", "quadrupole_coupling_size_MHz": 0.199, "highest_NQR_line_MHz": 0.151}, "H15": {"Vzz_1e21_V_per_m2": 2.89, "asymmetry": 0.02, "isotope": "2H", "quadrupole_coupling_size_MHz": 0.2, "highest_NQR_line_MHz": 0.151}, "H16": {"Vzz_1e21_V_per_m2": 2.82, "asymmetry": 0.03, "isotope": "2H", "quadrupole_coupling_size_MHz": 0.195, "highest_NQR_line_MHz": 0.148}, "H17": {"Vzz_1e21_V_per_m2": 2.85, "asymmetry": 0.02, "isotope": "2H", "quadrupole_coupling_size_MHz": 0.197, "highest_NQR_line_MHz": 0.149}, "H18": {"Vzz_1e21_V_per_m2": 2.93, "asymmetry": 0.05, "isotope": "2H", "quadrupole_coupling_size_MHz": 0.202, "highest_NQR_line_MHz": 0.154}, "H19": {"Vzz_1e21_V_per_m2": 2.87, "asymmetry": 0.03, "isotope": "2H", "quadrupole_coupling_size_MHz": 0.198, "highest_NQR_line_MHz": 0.15}, "H20": {"Vzz_1e21_V_per_m2": 2.83, "asymmetry": 0.02, "isotope": "2H", "quadrupole_coupling_size_MHz": 0.196, "highest_NQR_line_MHz": 0.148}, "H21": {"Vzz_1e21_V_per_m2": 2.86, "asymmetry": 0.03, "isotope": "2H", "quadrupole_coupling_size_MHz": 0.198, "highest_NQR_line_MHz": 0.15}, "H22": {"Vzz_1e21_V_per_m2": 2.86, "asymmetry": 0.03, "isotope": "2H", "quadrupole_coupling_size_MHz": 0.198, "highest_NQR_line_MHz": 0.15}, "H23": {"Vzz_1e21_V_per_m2": 2.85, "asymmetry": 0.02, "isotope": "2H", "quadrupole_coupling_size_MHz": 0.197, "highest_NQR_line_MHz": 0.149}, "H24": {"Vzz_1e21_V_per_m2": 2.82, "asymmetry": 0.02, "isotope": "2H", "quadrupole_coupling_size_MHz": 0.195, "highest_NQR_line_MHz": 0.147}}}, "ground_state": {"method": "r²SCAN+rVV10", "program": "dft", "energy_above_hull_meV_per_atom": 79, "magnetic_order": "none"}, "notes_on_the_results": {"notes": ["By Löwdin's projections, As's p orbital along the axis of Vzz holds 1.17 electrons, and the two across it 1.33 each on average. These counts move charge from anions to cations, so they compare only between sites with like neighbours, and to about 0.03 electron. In our tests an imbalance of under 0.2 electron followed the gradient poorly.", "Where the asymmetry is near 1, Vzz's sign and axis say little."]}, "run_times": {"this_property": ["r²SCAN+rVV10 single point with electric field gradients (72 atoms, 60 k-points): 26 s on 16 vCPUs (Intel Xeon).", "r²SCAN+rVV10 single point (72 atoms, 60 k-points): 25 s on 16 vCPUs (AMD EPYC).", "Together these used 14 vCPU-minutes."]}}